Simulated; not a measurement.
{"formula": "Mg2Ga6Ge", "space_group": "Immm", "property": "electric field gradients and quadrupole couplings", "method": {"name": "r²SCAN", "program": "dft", "known_error": "In our tests on 74 crystals, 83 quadrupole couplings of various elements lay typically 10% from the measured ones, and within 25% four times in five, though small ones can be far off."}, "notes": ["The gradients are for atoms at rest. Vzz is the tensor's principal value of largest size. A coupling is the size of eQVzz/h, for the isotope's tabulated quadrupole moment Q (Stone, IAEA, INDC(NDS)-0833, 2021). A site's number counts its element's sites in the structure's order."], "caution": "Some of these results are doubtful; see the notes after them.", "structure": {"cell": {"a": 2.975, "b": 8.392, "c": 13.203}, "sites": [["Mg", "4g", 0, 0.3001, 0], ["Ga", "4i", 0, 0, 0.3529], ["Ga", "8l", 0, 0.3368, 0.3162], ["Ge", "2b", 0, 0.5, 0.5]], "relaxed_in": "r²SCAN", "starting_structure": "a calculated one from the Alexandria database"}, "values": {"sites": {"Mg": {"Vzz_1e21_V_per_m2": -0.31, "asymmetry": 0.84, "isotope": "25Mg", "quadrupole_coupling_size_MHz": 1.47, "highest_NQR_line_MHz": 0.4}, "Ga1": {"Vzz_1e21_V_per_m2": -1.06, "asymmetry": 0.61, "Vzz_axis": "along b (towards a neighbouring Ga)", "isotope": "69Ga", "quadrupole_coupling_size_MHz": 4.38, "highest_NQR_line_MHz": 2.33}, "Ga2": {"Vzz_1e21_V_per_m2": 1.63, "asymmetry": 1.0, "isotope": "69Ga", "quadrupole_coupling_size_MHz": 6.75, "highest_NQR_line_MHz": 3.89}, "Ge": {"Vzz_1e21_V_per_m2": -6.17, "asymmetry": 0.74, "isotope": "73Ge", "quadrupole_coupling_size_MHz": 29.3, "highest_NQR_line_MHz": 4.66}}}, "ground_state": {"method": "r²SCAN", "program": "dft", "energy_above_hull_meV_per_atom": 161, "magnetic_order": "none"}, "notes_on_the_results": {"notes": ["At Ga1, a coarser mesh of k-points changes the gradient by 16%.", "At Ga2, a coarser mesh of k-points changes the gradient by 7%.", "By Löwdin's projections, Ga1's p orbital along the axis of Vzz holds 0.73 electrons, and the two across it 0.74 each on average; Ga2's p orbital along the axis of Vzz holds 0.63 electrons, and the two across it 0.69 each on average. These counts move charge from anions to cations, so they compare only between sites with like neighbours, and to about 0.03 electron. In our tests an imbalance of under 0.2 electron followed the gradient poorly.", "At Mg and Ge, a coarser mesh of k-points may change the gradient by up to a quarter, or by 0.04 × 10²¹ V/m² where it is small.", "Where the asymmetry is near 1, Vzz's sign and axis say little."]}, "run_times": {"this_property": ["r²SCAN single point with electric field gradients, 2 runs (9 atoms): 12 s (1,152 k-points) and 27 s (3,000 k-points) on 16 vCPUs (AMD EPYC).", "r²SCAN single point (9 atoms, 576 k-points): 31 s on 4 vCPUs (AMD EPYC).", "Together these used 12 vCPU-minutes."]}}